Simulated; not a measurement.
{"formula": "InP", "space_group": "F-43m", "property": "point defect", "of": {"defect": "Ni on In's site"}, "method": {"name": "HSE06 supercell at one k-point, with the atoms relaxed from where r²SCAN+rVV10 left them after a search in PBEsol, and corrected for its size, with r²SCAN+rVV10's changes of energy in a larger supercell of 128 atoms", "program": "VASP 6.6.1, with our DFT code for the band gap and the permittivities, our DFT code for the step to the valence-band top, and pydefect 0.10.1 for the correction", "known_error": "Twelve levels of V to Ni in five semiconductors, none an oxide or halide, lay 0.2 eV too near the valence band on average and up to 0.75; those tests had no larger supercell and no relaxation in the hybrid. This method failed a later check on 3d metals on a host atom's site, though it would have passed without the cases in Ge. It missed 10 of 29 measured levels, and we allowed at most a fifth. With each missed one put at a band edge, it was off by 22% of the gap on average, and a guess of mid-gap by 22%. That leaves out 16 more, which it hadn't settled or hadn't been run for. Of the 14 in hosts other than Ge it missed 1, and was off by 9%, against that guess's 22%. Any check of this hybrid's levels against measurement, here or in the notes, used r²SCAN's step from the supercell's highest filled level to the valence-band top. None was repeated with the hybrid's own step, which is used here. That step is calculated in our DFT code, and is taken to be the same in VASP."}, "notes": ["Charges from +1 to −3 were calculated, in a supercell of 54 atoms whose images lie 12.5 Å apart. There, at one mean-value k-point, away from Γ, VASP relaxed 23 defect structures with PBEsol, and then, with r²SCAN+rVV10, the best at each charge that the defect held. A relaxation stops, often at its first step in the second functional, once it is predicted to gain under 4 meV more in the first or 8 meV in the second, and that gain is counted. One that runs out of steps may have up to 50 meV left. The size correction (after Kumagai and Oba) uses a static permittivity of 12.5.", "Where Ni has a partly filled d or f shell, its levels are less sure, since its starting structures and spins come from semilocal functionals, and a hybrid too can misplace such a shell.", "Only the nearest neighbours are listed, so longer bonds may be left out."], "caution": "Some of these results are doubtful; see the notes after them.", "structure": {"cell": {"a": 5.886}, "sites": [["In", "4a", 0, 0, 0], ["P", "4c", 0.25, 0.25, 0.25]], "relaxed_in": "r²SCAN+rVV10", "starting_structure": "a measured one from the Crystallography Open Database"}, "values": {"host_band_gap_eV": 1.42, "stable_charges": [0, -1], "transition_levels": [{"charges": "0/-1", "above_valence_band_eV": null, "below_conduction_band_eV": null}]}, "ground_state": {"method": "r²SCAN+rVV10", "program": "our DFT code", "energy_above_hull_meV_per_atom": 0, "magnetic_order": "none"}, "notes_on_the_results": {"notes": ["VASP then relaxed the perfect cell and five of the defect's structures in HSE06, on the same lattice but without dispersion forces. The perfect cell's atoms hardly moved. The valence-band top is the perfect cell's highest level, moved by HSE06's own step from its k-point to the true top, and the gap of 1.4 eV is HSE06's by our DFT code. The step from the perfect cell's highest filled level to the valence-band top is 0.14 eV, by two HSE06 runs in our DFT code on r²SCAN+rVV10's structures: the perfect supercell at its one k-point, and the crystal's own cell on a k-mesh. Having only one k-point shifts that level, usually downwards through the exact exchange, and counting the step from it cancels that error.", "A carrier is widely spread in the hybrid. In so small a cell its exchange with itself and the size correction then make its level too deep, so that isn't settled. In our tests such acceptors came out 0.15 to 0.35 eV deeper than measured.", "With r²SCAN+rVV10, VASP also relaxed the states that are stable or nearly so in a larger supercell, of 128 atoms whose images lie 16.6 Å apart, and corrected them likewise. That changed their energies by +0.02 eV at +1, −0.08 eV at 0, +0.01 eV at −1 and +0.05 eV at −2. HSE06 wasn't run in that cell, and its energies at those charges are given the same changes.", "As the Fermi level rises through the gap, the defect's charge goes from 0 to −1. (0/−1) isn't settled, and came out 0.27 eV above the valence-band top and 1.15 eV below the conduction-band bottom. No positive state was found to be stable in the gap.", "Counting from the valence-band top, the study from r²SCAN+rVV10's energies, in the same gap, has (0/−1) at 0.55 eV.", "At a charge of −1, with two unpaired electrons and 85% of the atoms' spin on one Ni, it has 4 P at 2.36 to 2.39 Å, where In had 4 P at 2.55 Å. At a charge of 0, with three unpaired electrons and 66% of the atoms' spin on one Ni, it has 4 P at 2.36 Å, where In had 4 P at 2.55 Å.", "The defect's own relaxation in HSE06 gained 0.03 eV at +1, 0.10 eV at 0, 0.06 eV at −1, 0.09 eV at −2 and 0.02 eV at −3. At a charge of 0 a carrier has a wide orbital, which in so small a cell gains up to 0.10 eV too much by exchange with itself, so it may be bound that much less.", "The following capture's numbers are only for information, and aren't settled, since its level isn't. At a charge of 0 the defect can capture an electron from the conduction-band bottom, which frees 1.15 eV. The atoms then move, by 2.7 amu^½ Å in mass-weighted distance, and give 0.17 eV to phonons, so the emission peaks at 0.98 eV. Of that relaxation, 0.04 eV is the correction for the cell's size, mostly for the ions' polarisation beyond it. The motion and its forces are only those within the cell. By the forces that set off that motion, the phonons' mean energy is 23 meV, and so the Huang–Rhys factor is 7.3. That makes the band 0.15 eV wide at half its height in the cold, and 0.23 eV at 300 K. The two states' parabolas cross 1.4 eV up, which is the classical barrier to capture without light. Any error in HSE06's gap passes into these energies.", "The functionals r²SCAN+rVV10, HSE06 and DD-RSH-CAM agree that this defect can turn negative (an acceptor level), and that it is stable at a charge of 0 and −1. A level counts here however deep it is, and needn't dope the crystal. Further charges may be stable in DD-RSH-CAM. No level has a value in two of them. These results aren't independent: each hybrid starts from r²SCAN+rVV10's structures and spins and tries no other charge, and r²SCAN+rVV10 takes HSE06's band edges. In this comparison HSE06's valence-band top rests on its own step from the supercell's k-point, and DD-RSH-CAM's on r²SCAN's, which can by itself part their levels.", "The remaining notes are on the crystal's structure and ground state.", "At its size, the gap in r²SCAN+rVV10 is typically 20 to 40% too narrow, by our tests, and can be under half the real one."]}, "run_times": {"this_property": ["Our DFT code, r²SCAN single point, 2 runs (2 atoms): 2 s (6×6×6 k-mesh) and 3 s (9×9×9 k-mesh) on 4 vCPUs (Intel Xeon).", "Our DFT code, r²SCAN single point with band energies, 3 runs (2 atoms): from 4 s (7×7×7 k-mesh, bands at 4 k-points) to 7 s (6×6×6 k-mesh, bands at 45 k-points) on 4 vCPUs, summing to 17 s.", "Our DFT code, HSE06 single point with band energies (2 atoms, 7×7×7 k-mesh, bands at 2 k-points): 11 s on 16 vCPUs (AMD EPYC).", "Our DFT code, r²SCAN DFPT Γ-point phonons, permittivity and Born charges with their ground state (2 atoms, 432 k-points, 2,000-point k-mesh for the density and further k-points of its own for the field's response): 14 s on 4 vCPUs (AMD EPYC).", "pydefect, finite-size charge corrections, 33 runs: 1 to 2 s each on 4 vCPUs (AMD EPYC), summing to 64 s.", "Our DFT code, HSE06 single point of the perfect supercell for the step to the valence-band top (54 atoms, 1 k-point): 23 s on 16 vCPUs (Intel Xeon).", "Our DFT code, HSE06 single point with band edges for the step to the valence-band top (2 atoms, 576 k-points): 11 s on 16 vCPUs (Intel Xeon).", "Its runs, timed or not, include those on the perfect crystal, and the semilocal search for the defect's structures."]}}